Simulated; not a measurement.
{"formula": "Pb3SnI2Br6", "space_group": "C2/m", "property": "orbital make-up of the electronic states", "method": {"name": "r²SCAN+rVV10, with Löwdin's projections of the states", "program": "our DFT code", "known_error": "In our tests on 61 crystals, our DFT code and VASP agreed within 0.05 eV on a centre and 1 point on a share nine times in ten, but another choice of orbitals often changes a share by 10 to 60% of itself, and typically moves a centre by 0.1 eV, or by 0.3 for an early metal's d and 0.7 for a metal's p."}, "notes": ["Our DFT code projects the states on free atoms' orbitals, made orthogonal by Löwdin's method, and our own script averages over energy, so counts and shares are approximate.", "A shell's centre is the mean energy of the middle 80% of its filled states, over all its element's atoms, and its marks are the means around their 10% and 90% points. Its count includes its share of the bonds, so a formally empty shell has one too.", "Energies are from the valence-band top, and states are counted down to −17 eV. A shell may have gaps between its marks, so its centre is a mean and needn't be a level. Weight in a distant band can pull a mark far out, and the centre too.", "The shares of the highest filled and the lowest empty state are means over any states that are degenerate with them. Those within 0.3 eV can differ, since a flatter band nearby can outweigh that state.", "The rest of the states lies in shells that aren't named, such as most elements' outer s, or in no orbital, as between the atoms.", "These states are calculated without spin–orbit coupling, which would split Br 4p, I 5p, Pb 6p and Sn 5p.", "The remaining notes are on the crystal's structure and ground state.", "Without spin–orbit coupling, the gap in r²SCAN+rVV10 of a halide of Tl or Pb is typically about 10% too narrow.", "With spin–orbit coupling a gap in r²SCAN+rVV10 is usually too narrow, so it needn't be nearer the real one than the gap without."], "values": {"filled_shells": {"Pb 6s": {"electrons_per_atom": 2.0, "centre_eV": -7.02, "lower_mark_eV": -8.5, "upper_mark_eV": -1.2}, "Pb 6p": {"electrons_per_atom": 1.4, "centre_eV": null, "lower_mark_eV": null, "upper_mark_eV": -1.9}, "Sn 5s": {"electrons_per_atom": 2.0, "centre_eV": -4.93, "lower_mark_eV": -7.1, "upper_mark_eV": -0.2}, "Sn 5p": {"electrons_per_atom": 1.4, "centre_eV": null, "lower_mark_eV": null, "upper_mark_eV": -2.2}, "I 5p": {"electrons_per_atom": 5.3, "centre_eV": -1.58, "lower_mark_eV": -3.4, "upper_mark_eV": -0.6}, "Br 4p": {"electrons_per_atom": 5.4, "centre_eV": -2.2, "lower_mark_eV": -3.8, "upper_mark_eV": -1.0}}, "shares_within_0.3_eV_of_the_valence_band_top_percent": {"Br 4p": 60, "Sn 5s": 23, "I 5p": 11, "Pb 6s": 2, "Pb 6p": 2, "the rest": 1}, "shares_within_0.3_eV_of_the_conduction_band_bottom_percent": {"Pb 6p": 52, "Sn 5p": 30, "Br 4p": 4, "I 5p": 1, "the rest": 12}, "shares_of_the_highest_filled_state_percent": {"Br 4p": 66, "Sn 5s": 25, "Pb 6s": 5, "I 5p": 3, "Pb 6p": 1, "the rest": 1}, "shares_of_the_lowest_empty_state_percent": {"Pb 6p": 49, "Sn 5p": 36, "Br 4p": 2, "the rest": 13}}, "structure": {"cell": {"a": 15.341, "b": 8.689, "c": 6.849, "beta": 93.51}, "sites": [["Pb", "2a", 0, 0, 0], ["Pb", "4f", 0.25, 0.25, 0.5], ["Sn", "2d", 0, 0.5, 0.5], ["I", "4i", 0.1798, 0, 0.7924], ["Br", "4i", 0.3315, 0, 0.2607], ["Br", "8j", 0.0779, 0.2574, 0.2539]], "relaxed_in": "r²SCAN+rVV10", "starting_structure": "a calculated one from the Alexandria database"}, "ground_state": {"method": "r²SCAN+rVV10", "program": "our DFT code", "energy_above_hull_meV_per_atom": 62, "magnetic_order": "none"}, "notes_on_the_results": {"notes": ["Part of Pb 6p lies far down, among the s bands, which pull its lower mark down to −13.4 eV, and can pull its centre too, which comes out at −3.90 eV, so neither is given as a value.", "Part of Sn 5p lies far down, among the s bands, which pull its lower mark down to −14.2 eV, and can pull its centre too, which comes out at −4.20 eV, so neither is given as a value."]}, "run_times": {"this_property": ["Our DFT code, r²SCAN+rVV10 single point with density of states (12 atoms, 4×4×4 k-mesh, 8×8×8 k-mesh for the density of states): 2.2 min on 16 vCPUs (Intel Xeon)."]}}